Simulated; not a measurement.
{"formula": "Ca2NiIrSn4", "space_group": "Amm2", "property": "plasma frequency and Fermi velocity", "method": {"name": "r²SCAN", "program": "The DFT code and BoltzTraP2 26.3.1", "known_error": "In our tests on 28 metals, its plasma frequencies missed the measured ones by 13% in the median and were mostly too high, most of all in the magnets Fe and FeSn, at 1.7 and 2.6 times the measured."}, "notes": ["BoltzTraP2 interpolated the bands from 1313 irreducible k-points. The sums over the Fermi surface are at 300 K, without spin–orbit coupling. The plasma frequency is Drude's, unscreened. All electrons are taken to have one mean free path λ, which isn't calculated. Correlations that make electrons heavier are left out."], "structure": {"cell": {"a": 7.447, "b": 4.292, "c": 10.977}, "sites": [["Ca", "2a", 0, 0, 0], ["Ca", "2b", 0.5, 0, 0.1293], ["Ni", "2a", 0, 0, 0.2739], ["Ir", "2b", 0.5, 0, 0.8534], ["Sn", "4c", 0.1985, 0, 0.7086], ["Sn", "4c", 0.2913, 0, 0.4141]], "relaxed_in": "r²SCAN", "starting_structure": "a calculated one from the Open Quantum Materials Database"}, "values": {"plasma_frequency_eV": 4.08, "rms_fermi_velocity_1e5_m_per_s": 6.09, "resistivity_times_mean_free_path_1e-16_ohm_m2": 18.9, "lowest_plasma_frequency_eV": 3.63, "highest_plasma_frequency_eV": 4.33, "resistivity_times_mean_free_path_along_best_axis_1e-16_ohm_m2": 15.9, "resistivity_times_mean_free_path_along_worst_axis_1e-16_ohm_m2": 24.0}, "ground_state": {"method": "r²SCAN", "program": "dft", "energy_above_hull_meV_per_atom": 11, "magnetic_order": "none"}, "notes_on_the_results": {"notes": ["The plasma frequency is 4.33 eV along a, 4.26 along b and 3.63 along c, with a root mean square of 4.08. On their own k-mesh, these sums have 0.38 states per eV and atom at the Fermi level.", "The resistivity times λ is 15.9 × 10⁻¹⁶ Ω m² along a, 18.4 along b and 24.0 along c, with a harmonic mean of 18.9."]}, "run_times": {"this_property": ["r²SCAN single point with band energies (8 atoms, 300 k-points, bands at 90 k-points): 40 s on 4 vCPUs (AMD EPYC).", "r²SCAN single point with band energies, 6 runs (8 atoms, 300 k-points): from 17 s (bands at 228 k-points) to 43 s (bands at 1,313 k-points) on 16 vCPUs (AMD EPYC), summing to 2.4 min.", "BoltzTraP2, band interpolation and Boltzmann transport, 4 runs (8 atoms): from 7 s (4 bands, 90 irreducible k-points) to 13 s (5 bands, 1,313 irreducible k-points) on 4 vCPUs (AMD EPYC), summing to 36 s.", "Together these used 44 vCPU-minutes."]}}